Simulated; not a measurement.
{"formula": "Na3RhH4", "space_group": "Cmcm", "property": "electric field gradients and quadrupole couplings", "method": {"name": "r²SCAN", "program": "dft", "known_error": "In our tests on 74 crystals, 83 quadrupole couplings of various elements lay typically 10% from the measured ones, and within 25% four times in five, though small ones can be far off."}, "notes": ["The gradients are for atoms at rest. Vzz is the tensor's principal value of largest size. A coupling is the size of eQVzz/h, for the isotope's tabulated quadrupole moment Q (Stone, IAEA, INDC(NDS)-0833, 2021). A site's number counts its element's sites in the structure's order.", "Our tests had no ²H."], "structure": {"cell": {"a": 4.473, "b": 9.761, "c": 9.741}, "sites": [["Na", "4c", 0, 0.0199, 0.25], ["Na", "8f", 0, 0.3338, 0.0765], ["Rh", "4c", 0, 0.7006, 0.25], ["H", "8f", 0, 0.1808, 0.625], ["H", "8f", 0, 0.4258, 0.6346]], "relaxed_in": "r²SCAN", "starting_structure": "a guess, made by putting other elements into another crystal's structure, and relaxing or resizing it with learned potentials"}, "values": {"sites": {"Na1": {"Vzz_1e21_V_per_m2": 1.47, "asymmetry": 0.52, "Vzz_axis": "along c", "isotope": "23Na", "quadrupole_coupling_size_MHz": 3.68, "highest_NQR_line_MHz": 1.92}, "Na2": {"Vzz_1e21_V_per_m2": 1.05, "asymmetry": 0.24, "Vzz_axis": "towards a neighbouring H", "isotope": "23Na", "quadrupole_coupling_size_MHz": 2.63, "highest_NQR_line_MHz": 1.33}, "Rh": {"Vzz_1e21_V_per_m2": 18.6, "asymmetry": 0.04}, "H1": {"Vzz_1e21_V_per_m2": 0.89, "asymmetry": 0.12, "isotope": "2H", "quadrupole_coupling_size_MHz": 0.061, "highest_NQR_line_MHz": 0.048}, "H2": {"Vzz_1e21_V_per_m2": 1.05, "asymmetry": 0.08, "isotope": "2H", "quadrupole_coupling_size_MHz": 0.072, "highest_NQR_line_MHz": 0.056}}}, "ground_state": {"method": "r²SCAN", "program": "dft", "energy_above_hull_meV_per_atom": 7, "magnetic_order": "none"}, "notes_on_the_results": {"notes": ["The remaining notes are on the crystal's structure and ground state.", "At its size, the gap in r²SCAN is typically 20 to 40% too narrow, by our tests, and can be under half the real one."]}, "run_times": {"this_property": ["r²SCAN single point with electric field gradients (16 atoms, 180 k-points): 6 s on 4 vCPUs (AMD EPYC)."]}}